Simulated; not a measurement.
{"formula": "Ni3V2O8", "space_group": "Cmce", "property": "magnetic ordering temperature, exchange couplings and magnons", "method": {"name": "r²SCAN+U (U = 2.4 eV on Ni and 1 eV on V) fit to collinear orders' energies, with a classical Monte Carlo", "program": "The DFT code and UppASD 6.0.2", "known_error": "On oxides and fluorides with a U it was mostly too low, and came within a quarter of the measured ordering temperature for 7 of 9 in our first test but only 1 of 11 in a second, where it gave 0.1 to 2 times the measured one, and it was far too high for a ferromagnetic iodide."}, "notes": ["These values belong to the calculated collinear order, which may well not be the real one, and another order would have others.", "The couplings are from the energies of collinear orders, with the relaxed crystal held. 24 runs were made, in cells of up to 52 atoms. The k-meshes have 16 to 45 points.", "The model leaves out anisotropy, which can hold a collinear order against a small gain.", "The Curie–Weiss temperature is much rougher than an ordering temperature, and can have the wrong sign where couplings compete.", "A coupling's neighbours are the number of such pairs that an atom of its first site has, on average.", "With the same couplings, quantum spins S would have mean-field and Curie–Weiss temperatures (S + 1)/S times as large as these classical ones.", "With a U the couplings and magnons may still be too strong. Classical spins order too low, which can hide that in the temperature.", "An element's sites are numbered as they come in the structure.", "The remaining notes are on the crystal's structure and ground state.", "In our tests on oxides of divalent Mn or Ni, the gap in r²SCAN with a U was mostly too narrow, by up to 1.8 eV.", "r²SCAN+U can choose the wrong magnetic order, or give one to a crystal that really has none."], "caution": "Some of these results are doubtful; see the notes after them.", "values": {"curie_temperature_K": null, "mean_field_temperature_K": null, "curie_weiss_temperature_K": 2.7, "model_keeps_the_order": false, "magnon_bandwidth_meV": null, "mean_spins_with_what_they_induce_μB": {"Ni1": 2.0, "Ni2": 2.0}, "chief_couplings": [{"pair": "Ni1–Ni2", "distance_Å": 2.94, "neighbours": 4, "spins": "half opposed", "J_meV": -0.21}, {"pair": "Ni1–Ni2", "distance_Å": 4.92, "neighbours": 4, "spins": "half opposed", "J_meV": 0.35}, {"pair": "Ni1–Ni2", "distance_Å": 5.12, "neighbours": 4, "spins": "half opposed", "J_meV": 0.12}, {"pair": "Ni1–Ni2", "distance_Å": 6.46, "neighbours": 4, "spins": "half opposed", "J_meV": 0.18}, {"pair": "Ni2–Ni2", "distance_Å": 2.96, "neighbours": 2, "spins": "opposed", "J_meV": -0.5}, {"pair": "Ni2–Ni2", "distance_Å": 4.94, "neighbours": 2, "spins": "parallel", "J_meV": 0.48}, {"pair": "Ni2–Ni2", "distance_Å": 5.08, "neighbours": 2, "spins": "opposed", "J_meV": -0.33}, {"pair": "Ni2–Ni2", "distance_Å": 5.7, "neighbours": 2, "spins": "opposed", "J_meV": 0.06}, {"pair": "Ni2–Ni2", "distance_Å": 5.76, "neighbours": 4, "spins": "opposed", "J_meV": 0.06}, {"pair": "Ni2–Ni2", "distance_Å": 5.88, "neighbours": 2, "spins": "parallel", "J_meV": -0.28}, {"pair": "Ni2–Ni2", "distance_Å": 5.88, "neighbours": 2, "spins": "parallel", "J_meV": 0.2}, {"pair": "Ni2–Ni2", "distance_Å": 5.92, "neighbours": 2, "spins": "parallel", "J_meV": -0.33}, {"pair": "Ni2–Ni2", "distance_Å": 6.42, "neighbours": 4, "spins": "parallel", "J_meV": 0.07}, {"pair": "Ni1–Ni1", "distance_Å": 5.07, "neighbours": 4, "spins": "parallel", "J_meV": 0.03}, {"pair": "Ni1–Ni1", "distance_Å": 5.92, "neighbours": 2, "spins": "parallel", "J_meV": 0.18}]}, "measured": ["The measured magnetic order is antiferromagnetic, commensurate, with a weak ferromagnetic moment, at 1.6 K, by neutron diffraction, on a powder and a single crystal (Kenzelmann et al., arXiv:cond-mat/0510386, 2005).", "The measured Néel temperature is 9.1 K, into an incommensurate order, by neutron diffraction, on a powder and a single crystal (Kenzelmann et al., arXiv:cond-mat/0510386, 2005).", "The measured Weiss temperature is −17 ± 2 K, along a, from the magnetic susceptibility, on a single crystal (assessed by Kenzelmann et al., arXiv:cond-mat/0510386, 2005). In this crystal's measurements the axes have been renamed where needed, so that a, b and c should be those of about 5.93, 11.38 and 8.24 Å. The papers and the calculated cell may name them otherwise.", "The measured Weiss temperature is −20 ± 2 K, along b, from the magnetic susceptibility, on a single crystal (assessed by Kenzelmann et al., arXiv:cond-mat/0510386, 2005). In this crystal's measurements the axes have been renamed where needed, so that a, b and c should be those of about 5.93, 11.38 and 8.24 Å. The papers and the calculated cell may name them otherwise.", "The measured Weiss temperature is −19 ± 2 K, along c, from the magnetic susceptibility, on a single crystal (assessed by Kenzelmann et al., arXiv:cond-mat/0510386, 2005). In this crystal's measurements the axes have been renamed where needed, so that a, b and c should be those of about 5.93, 11.38 and 8.24 Å. The papers and the calculated cell may name them otherwise.", "A real order can be non-collinear, or repeat over a longer distance than any of the few arrangements that are calculated.", "A measured Weiss temperature is the intercept of a fit, and depends on the range that is fitted and on the crystal field as well as on the exchange.", "Measured: Curie-Weiss temperature -30 K (kagomé staircase)."], "structure": {"cell": {"a": 5.92, "b": 11.402, "c": 8.237}, "sites": [["Ni", "4a", 0, 0, 0], ["Ni", "8e", 0.25, 0.1304, 0.25], ["V", "8f", 0, 0.124, 0.6188], ["O", "8f", 0, -0.0004, 0.2459], ["O", "8f", 0, 0.2489, 0.2298], ["O", "16g", 0.2338, 0.1187, 0.4992]], "relaxed_in": "r²SCAN+U (U = 2.4 eV on Ni and 1 eV on V)", "starting_structure": "a measured one from the Crystallography Open Database"}, "ground_state": {"method": "r²SCAN+U", "program": "dft", "energy_above_hull_meV_per_atom": 0, "magnetic_order": "ferrimagnetic", "kind_of_order_is_decided_in_this_method": false}, "notes_on_the_results": {"notes": ["They are fitted to E = −Σ J e·e over pairs of unit vectors, so a positive J favours parallel spins. There are 16 couplings, out to 6.5 Å, which take in those of longer bonds. Of the couplings, 1 is too small to tell from none, and taken as none. The fit misses the energies by 0.01 meV per spin, where those energies span 2.8 meV per spin.", "All of one atom's couplings add up to: Ni1 +0.47, Ni2 +1.71 meV. In such a sum each counts as positive where it favours this order. In the model, parallel spins lie 0.29 meV per spin above this order, with the structure held.", "Cooled in UppASD, the model ends in a spiral or canted state, 0.32 meV per spin below this order. That gain is 32.8% of the cooled state's energy. In that state the Ni1–Ni2 pairs at 4.92 Å that are opposed in this order have a mean cosine of +0.34, and the Ni2–Ni2 pairs at 5.92 Å that are parallel in this order have a mean cosine of −0.45.", "In a classical Monte Carlo (UppASD) the cooled state orders at 4.4 K, against 8.9 K in mean field. Since that state isn't the collinear order that was calculated, neither of its temperatures is given as a value. In a ferrimagnet the Curie–Weiss temperature describes only the susceptibility far above the transition, and says little about the transition itself.", "The remaining notes are on the crystal's structure and ground state.", "The magnetic order is undecided, since the lowest states are too close to rank with confidence.", "The gap depends on the order: in r²SCAN+U and on the same k-points, another state, with opposed spins and no net moment, has a gap that is 0.07 eV wider."]}, "run_times": {"this_property": ["r²SCAN+U single point, 22 runs (spin-polarised): from 36 s (26 atoms, 45 k-points) to 2.1 min (52 atoms, 16 k-points) on 16 vCPUs, summing to 29 min.", "r²SCAN+U single point, 2 runs (26 atoms, 45 k-points, spin-polarised): 30 to 36 s each on 4 vCPUs (AMD EPYC).", "UppASD, classical Heisenberg Monte Carlo temperature scan with the model's ground state (6 spins and 82 couplings per cell, supercells of some thousands of spins): 37 s on 16 vCPUs (AMD EPYC).", "Together these used 8.0 vCPU-hours."]}}